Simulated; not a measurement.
{"formula": "Cu4Au5Al", "space_group": "P4/mmm", "property": "Bader charges", "method": {"name": "r²SCAN, with Bader's analysis of the density", "program": "our DFT code", "known_error": "In our tests on over 100 crystals, our DFT code's and VASP's mean charges of an element differed by 0.01 e in the median, and by about 0.3 e at most, in perchlorates, where our DFT code's match a calculation with all the electrons."}, "notes": ["Sites are numbered by element in the order of the structure's list, and are given only where an element's atoms differ by 0.05 e or more.", "A Bader charge is not an oxidation state: in a salt it's usually smaller, and in an alloy it also counts how the atoms share the space.", "Our own script averages the atoms' charges, and gives any maximum of the density on a bond between two like atoms of a non-metal or metalloid to those atoms.", "Electrons between the atoms, as in an electride, count as an atom's unless the density has a maximum there.", "The values leave out spin–orbit coupling."], "values": {"mean_charges_e": {"Cu": 0.36, "Au": -0.68, "Al": 1.99}, "charges_of_unlike_sites_e": {"Au1": -0.38, "Au2": -0.39, "Au3": -1.13}, "mean_basin_volumes_Å3": {"Cu": 11.0, "Au": 19.5, "Al": 6.1}}, "structure": {"cell": {"a": 3.181, "c": 14.599}, "sites": [["Cu", "2g", 0, 0, 0.0986], ["Cu", "2g", 0, 0, 0.2954], ["Au", "1c", 0.5, 0.5, 0], ["Au", "2h", 0.5, 0.5, 0.1974], ["Au", "2h", 0.5, 0.5, 0.3982], ["Al", "1b", 0, 0, 0.5]], "relaxed_in": "r²SCAN", "starting_structure": "a calculated one from the Alexandria database"}, "ground_state": {"method": "r²SCAN", "program": "our DFT code", "energy_above_hull_meV_per_atom": 20, "magnetic_order": "none"}, "run_times": {"this_property": ["Our DFT code, r²SCAN single point with Bader charges (10 atoms, 576 k-points): 55 s on 4 vCPUs (Intel Xeon)."]}}